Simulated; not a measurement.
{"formula": "ZnF2", "space_group": "Pbcn", "property": "elastic stiffness", "method": {"name": "r²SCAN, from the stresses under strains of about 1% with the atoms relaxed, at 0 K", "program": "dft", "known_error": "In our tests of r²SCAN on semiconductors and insulators without moments, the bulk modulus was typically 6% from the measured one (167 crystals), and the shear modulus 4%, mostly too high (57)."}, "notes": ["The constants are the independent ones, in Voigt's notation, with x along a and y in the plane of a and b.", "The first three moduli are a polycrystal's, as Hill's means of Reuss's and Voigt's bounds, and they give the sound speeds and the Debye temperature. The hydrostatic bulk modulus is a single crystal's, in the limit of zero pressure. The minimum conductivity is Cahill's estimate of what vibrations alone would carry in the same solid fully disordered, at high temperature, and isn't the crystal's.", "An elastically stable crystal can still have unstable vibrations.", "The remaining notes are on the crystal's structure and ground state.", "The gap of a halide in r²SCAN is typically 25 to 35% too narrow, by our tests."], "values": {"bulk_modulus_GPa": 110, "shear_modulus_GPa": 35.6, "young_modulus_GPa": 96.5, "poisson_ratio": 0.35, "elastically_stable": true, "elastic_constants_GPa": {"C11": 135, "C12": 94.0, "C13": 94.8, "C22": 150, "C23": 82.0, "C33": 166, "C44": 33.2, "C55": 42.4, "C66": 49.4}, "density_g_per_cm3": 5.05, "hydrostatic_bulk_modulus_GPa": 110, "bulk_modulus_bounds_GPa": [110, 110], "shear_modulus_bounds_GPa": [34.2, 37.0], "universal_anisotropy_index": 0.41, "bulk_over_shear_modulus": 3.09, "young_moduli_along_x_y_z_GPa": [60.6, 81.8, 96.3], "linear_compressibilities_along_x_y_z_per_TPa": [3.47, 3.13, 2.5], "longitudinal_sound_speed_km_per_s": 5.58, "transverse_sound_speed_km_per_s": 2.66, "mean_sound_speed_km_per_s": 2.99, "debye_temperature_K": 396, "minimum_lattice_thermal_conductivity_W_per_m_K": 1.2}, "measured": ["Measured on ZnF2 (rutile, P42/mnm): Debye temperature 294 K (from Moessbauer effect, Zn-67 Moessbauer).", "Measured on ZnF2 (P42/mnm): Debye temperature 280 K (effective value from Lamb-Mössbauer factor, 67Zn Mössbauer recoil-free fraction).", "Measured on ZnF2 (rutile, P42/mnm): Poisson's ratio 0.341 (298 K, Hill average of single-crystal constants, ultrasonic pulse).", "Measured on ZnF2 (rutile, P42/mnm): bulk modulus 105.15 GPa (296 K, adiabatic, Hill average from single-crystal elastic constants, ultrasonic pulse).", "Measured on ZnF2 (rutile, P42/mnm): bulk modulus 110.54 GPa (298 K, adiabatic, Hill average of single-crystal constants, ultrasonic pulse).", "Measured on ZnF2 (rutile, P42/mnm): bulk modulus 109.57 GPa (298 K, isothermal, Hill average of single-crystal constants, ultrasonic pulse).", "Measured on ZnF2 (P42/mnm): density 5 g/cm³ (298 K).", "Measured on ZnF2 (tetragonal, P42/mnm): density 4.9 g/cm³.", "Measured on ZnF2 (rutile, P42/mnm): longitudinal speed of sound 5.643 km/s (296 K, isotropic Hill average from single-crystal elastic constants, ultrasonic pulse).", "Measured on ZnF2 (rutile, P42/mnm): longitudinal speed of sound 5.737 km/s (298 K, Hill average of single-crystal constants, ultrasonic pulse).", "Measured on ZnF2 (rutile, P42/mnm): shear modulus 39.33 GPa (298 K, Hill average of single-crystal constants, ultrasonic pulse).", "Measured on ZnF2 (P42/mnm): shear modulus 39.4 GPa.", "Measured on ZnF2 (rutile, P42/mnm): transverse speed of sound 2.818 km/s (298 K, Hill average of single-crystal constants, ultrasonic pulse).", "Measured on ZnF2 (rutile, P42/mnm): transverse speed of sound 2.82 km/s (296 K, isotropic Hill average from single-crystal elastic constants, ultrasonic pulse)."], "structure": {"cell": {"a": 4.675, "b": 5.659, "c": 5.138}, "sites": [["Zn", "4c", 0, 0.162, 0.25], ["F", "8d", 0.2315, 0.1121, 0.5804]], "relaxed_in": "r²SCAN", "starting_structure": "a calculated one from the Materials Project"}, "ground_state": {"method": "r²SCAN", "program": "dft", "energy_above_hull_meV_per_atom": 0, "magnetic_order": "none"}, "run_times": {"this_property": ["r²SCAN relaxation in a fixed cell for the elastic constants, 6 runs (12 atoms, 150 k-points): from 16 s (4 steps) to 64 s (3 steps) on 4 vCPUs, summing to 3.1 min."]}}